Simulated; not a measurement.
{"formula": "CsLi3I4", "space_group": "Pm", "property": "relaxed structure and formation energy", "method": {"name": "r²SCAN+rVV10", "program": "our DFT code"}, "notes": ["A learned potential took the relaxation's first steps, and DFT finished it. No distortion of lower symmetry was looked for, except any that an order of spins or orbitals brings, so the crystal may be unstable against one.", "The values with spin–orbit coupling rest on a further run, with no atom moved. All the others leave it out. In our tests on six compounds, our DFT code and VASP differed by 0.01 eV per atom on average in the coupling's effect on the formation energy.", "The hull is built from a list of measured and predicted phases of these elements, in the same method. Most of those were relaxed by a learned potential and then loosely by DFT, which in a few left the potential's cell as it was.", "A label such as Cs1 counts that element's sites, in the structure's order.", "The formation energy is relative to bcc Cs, bcc Li and solid I₂.", "The gap of a halide in r²SCAN+rVV10 is typically 25 to 35% too narrow, by our tests.", "With spin–orbit coupling a gap in r²SCAN+rVV10 is usually too narrow, so it needn't be nearer the real one than the gap without."], "structure": {"cell": {"a": 10.837, "b": 4.605, "c": 11.513, "beta": 92.66}, "sites": [["Cs", "1a", 0, 0, 0], ["Cs", "1a", 0.4378, 0, 0.1534], ["Li", "1a", 0.1116, 0, 0.3666], ["Li", "1a", 0.4906, 0, 0.536], ["Li", "1a", 0.848, 0, 0.6391], ["Li", "1b", 0.2022, 0.5, 0.6948], ["Li", "1b", 0.5673, 0.5, 0.8634], ["Li", "1b", 0.7562, 0.5, 0.3114], ["I", "1a", 0.2443, 0, 0.5728], ["I", "1a", 0.6221, 0, 0.7436], ["I", "1a", 0.8631, 0, 0.3994], ["I", "1b", 0.1547, 0.5, 0.2388], ["I", "1b", 0.3188, 0.5, 0.9086], ["I", "1b", 0.5308, 0.5, 0.4116], ["I", "1b", 0.7172, 0.5, 0.0717], ["I", "1b", 0.9537, 0.5, 0.7321]], "relaxed_in": "r²SCAN+rVV10", "before_relaxation": {"source": "a calculated one from the Materials Project", "space_group": "Pm", "cell": {"a": 11.069, "b": 4.642, "c": 11.578, "beta": 93.19}, "sites": [["Cs", "1a", 0, 0, 0], ["Cs", "1a", 0.4479, 0, 0.1471], ["Li", "1a", 0.125, 0, 0.3625], ["Li", "1a", 0.5071, 0, 0.5309], ["Li", "1a", 0.87, 0, 0.6359], ["Li", "1b", 0.2215, 0.5, 0.6897], ["Li", "1b", 0.5902, 0.5, 0.8563], ["Li", "1b", 0.7706, 0.5, 0.3101], ["I", "1a", 0.2633, 0, 0.5662], ["I", "1a", 0.6459, 0, 0.7354], ["I", "1a", 0.8799, 0, 0.3962], ["I", "1b", 0.1654, 0.5, 0.2322], ["I", "1b", 0.3472, 0.5, 0.898], ["I", "1b", 0.5476, 0.5, 0.406], ["I", "1b", 0.7276, 0.5, 0.0702], ["I", "1b", 0.9769, 0.5, 0.7293]]}}, "values": {"formation_energy_eV_per_atom": -1.469, "energy_above_hull_meV_per_atom": 6, "cohesive_energy_eV_per_atom": 2.9, "band_gap_eV": 4.6, "gap_is_direct": true, "least_direct_gap_eV": 4.6, "density_g_per_cm3": 3.83, "volume_Å3_per_atom": 35.87, "magnetic_order": "none", "formation_energy_with_spin_orbit_eV_per_atom": -1.454, "band_gap_with_spin_orbit_eV": 4.36, "least_direct_gap_with_spin_orbit_eV": 4.36, "dimensions_of_bonding": 3, "is_polar": true, "nearest_neighbours_Å": {"Li–I": 2.71, "Cs–I": 3.82}, "neighbours": {"Cs1": "8 I at 3.86 to 4.32 Å and 2 Li at 4.34 and 4.40 Å [CsI₈ cube; 2 more I at 4.90 to 4.94 Å]", "Cs2": "8 I at 3.82 to 4.00 Å [CsI₈ cube]", "Li1, Li2, Li4 and Li6": "4 I at 2.71 to 2.78 Å [LiI₄ tetrahedron, angles 102 to 114°]", "Li3 and Li5": "4 I at 2.76 to 2.83 Å [LiI₄ tetrahedron, angles 101 to 122°]", "I1, I2 and I3": "4 Li at 2.72 to 2.78 Å", "I4": "2 Li at 2.78 Å (112° apart) and 4 Cs (2 at 3.90 and 2 at 4.00 Å)", "I5": "2 Li at 2.71 and 2.77 Å (104° apart) and 4 Cs (2 at 3.82 and 2 at 4.32 Å)", "I6 and I8": "3 Li at 2.75 to 2.77 Å and 2 Cs at 3.86 Å", "I7": "2 Li at 2.77 and 2.83 Å (154° apart) and 4 Cs at 3.95 Å"}, "shortest_distances_of_other_pairs_Å": {"Li–Li": 4.0}, "lowest_mixture_of_other_formulas": [{"formula": "LiI", "space_group": "Fm-3m", "share_of_atoms": 0.583, "formation_energy_eV_per_atom": -1.365, "structure_is_from": "the Materials Project"}, {"formula": "Cs3Li2I5", "space_group": "C2/m", "share_of_atoms": 0.417, "formation_energy_eV_per_atom": -1.628, "structure_is_from": "the Materials Project"}], "energy_above_that_mixture_meV_per_atom": 6}, "notes_on_the_results": {"notes": ["Through their 4 I, Li1 and Li5 each share corners with 8 Li (Li–I–Li 104 to 154°). Through their 4 I, Li2 and Li3 each share corners with 10 Li (Li–I–Li 93 to 115°). Through their 4 I, Li4 and Li6 each share corners with 9 Li (Li–I–Li 104 to 154°). That count leaves out Cs.", "An estimate puts this formula's other structure higher. It rests on a stored DFT result in our DFT code's r²SCAN, shifted by a fit to the scale of our DFT code's r²SCAN+rVV10. Only the shift depends on a structure that a learned potential relaxed.", "No moments survive from a start with parallel spins.", "The band gap is direct, at Γ. The valence bands are as high at the zone-boundary point k = (0.5, 0, 0), to within 0.01 eV. Here k is in the reciprocal axes of the conventional cell."], "on_the_method": {"known_error": "On compounds with a large volume per atom in our tests, it missed measured formation enthalpies by 0.06 eV per atom and volumes by 1.7% on average. Its competing phases and elements may have used any of our builds. Put on one zero, their energies agreed within 0.13 meV per atom in nine of ten, but about one magnetic run in fifty ended in another state."}}, "run_times": {"relaxation_and_ground_state": ["The learned potential PET-MAD, first guess at the structure, which DFT may not use (16 atoms): 9 s on 4 vCPUs (AMD EPYC).", "Our DFT code, r²SCAN+rVV10 single point (16 atoms, 20 k-points, spin-polarised): 13 s on 16 vCPUs (Intel Xeon).", "Our DFT code, r²SCAN+rVV10 single point (16 atoms, 12 k-points): 15 s on 4 vCPUs (Intel Xeon).", "Our DFT code, r²SCAN+rVV10 relaxation, 2 runs (16 atoms): 16 s (20 k-points, 6 steps) and 17 s (72 k-points, 2 steps) on 16 vCPUs (Intel Xeon).", "Our DFT code, r²SCAN+rVV10 single point with band energies, 2 runs (16 atoms, 20 k-points): 10 s (bands at 31 k-points) and 37 s (bands at 72 k-points) on 16 vCPUs.", "Our DFT code, r²SCAN+rVV10+SOC single point with band energies, 2 runs (16 atoms, 12 k-points): 16 s (with a search for the band edges over many further k-points) and 34 s (bands at 11 k-points) on 16 vCPUs.", "Together these used 40 vCPU-minutes."]}}